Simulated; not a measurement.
{"formula": "TbFeO3", "space_group": "Pnma", "property": "electric field gradients and quadrupole couplings", "method": {"name": "r²SCAN+U (U = 2.5 eV on Fe)", "program": "our DFT code", "known_error": "In our tests on 74 crystals, none a known magnet or with a U, 83 quadrupole couplings lay typically 10% from the measured ones, but small ones can be far off, and in four salts with nearly degenerate d orbitals Fe's Mössbauer splittings were mostly 1.6 to 3 times too large."}, "notes": ["The gradients are for atoms at rest. Vzz is the tensor's principal value of largest size. A coupling is the size of eQVzz/h, for the isotope's tabulated quadrupole moment Q (Stone, IAEA, INDC(NDS)-0833, 2021). A site's number counts its element's sites in the structure's order.", "The gradients are those of the magnetic state, whose order, uneven filling of the orbitals or slight distortion can give a site a gradient or an asymmetry that the structure's symmetry forbids. Where it makes a site's atoms differ, the largest is given. An NQR line leaves out the hyperfine field of that order, which would split it.", "Any hyperfine field from the 4f moments of Tb is left out.", "The remaining notes are on the crystal's structure and ground state.", "Tb is calculated as trivalent, with its 4f electrons held in the core, so their moment and levels are left out. Its PAW file is pslibrary's, regenerated with an added f projector that was set by agreement with VASP.", "Tb's filled 4f level can really lie above the anions' bands, and narrow the gap greatly.", "In our tests on oxides, the gap in r²SCAN with a U missed measured ones by 0.5 eV on average, and was about as often too wide as too narrow.", "r²SCAN+U can choose the wrong magnetic order, or give one to a crystal that really has none."], "caution": "The crystal's structure or ground state is in some doubt; see the notes after the results.", "structure": {"cell": {"a": 5.61, "b": 7.638, "c": 5.297}, "sites": [["Tb", "4c", 0.0681, 0.25, 0.4812], ["Fe", "4a", 0, 0, 0], ["O", "4c", 0.462, 0.25, 0.6096], ["O", "8d", 0.1967, 0.5566, 0.6942]], "relaxed_in": "r²SCAN+U (U = 2.5 eV on Fe)", "starting_structure": "a measured one from the Crystallography Open Database"}, "values": {"sites": {"Tb": {"Vzz_1e21_V_per_m2": null}, "Fe": {"Vzz_1e21_V_per_m2": 1.5, "asymmetry": 0.6}, "O1": {"Vzz_1e21_V_per_m2": 4.19, "asymmetry": 0.24, "Vzz_axis": "along b", "isotope": "17O", "quadrupole_coupling_size_MHz": 2.59, "highest_NQR_line_MHz": 0.769}, "O2": {"Vzz_1e21_V_per_m2": 4.09, "asymmetry": 0.63, "Vzz_axis": "at 20° to its shortest bond (to Fe)", "isotope": "17O", "quadrupole_coupling_size_MHz": 2.53, "highest_NQR_line_MHz": 0.713}}}, "ground_state": {"method": "r²SCAN+U", "program": "our DFT code", "energy_above_hull_meV_per_atom": 0, "magnetic_order_without_4f_moments": "antiferromagnetic"}, "notes_on_the_results": {"notes": ["In 10²¹ V/m², Vzz comes out as −15.2 (asymmetry 0.39) at Tb. That isn't given as a value, since the 4f electrons are frozen as a round shell, which leaves out their own gradient.", "By Löwdin's projections, O1's p orbital along the axis of Vzz holds 1.67 electrons, and the two across it 1.72 each on average; O2's p orbital along the axis of Vzz holds 1.67 electrons, and the two across it 1.72 each on average. These counts move charge from anions to cations, so they compare only between sites with like neighbours, and to about 0.03 electron. In our tests an imbalance of under 0.2 electron followed the gradient poorly.", "The remaining notes are on the crystal's structure and ground state.", "Learned potentials relaxed some other structures of this formula and put them higher, and DFT didn't calculate them, so one may still be lower."]}, "run_times": {"this_property": ["Our DFT code, r²SCAN+U single point with electric field gradients (20 atoms, 180 k-points, spin-polarised): 26 s on 16 vCPUs (AMD EPYC).", "Our DFT code, r²SCAN+U single point (20 atoms, 180 k-points, spin-polarised): 34 s on 16 vCPUs (AMD EPYC).", "Together these used 16 vCPU-minutes."]}}